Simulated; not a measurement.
{"formula": "CeScO3Cl", "space_group": "C2/m", "property": "band gap", "method": {"name": "HSE06, without phonons or spin–orbit coupling, but for the values that name the coupling", "program": "dft", "known_error": "In our three tests on gaps that end in an empty f level, HSE06 without spin–orbit coupling lay 0 to 1.1 eV above the measured optical gap."}, "notes": ["The change that spin–orbit coupling makes to the gap is from HSE06 made self-consistent with it.", "Coordinates of k are in the reciprocal axes of the conventional cell."], "structure": {"cell": {"a": 10.366, "b": 4.023, "c": 10.066, "beta": 109.29}, "sites": [["Ce", "4i", 0.223, 0, 0.2097], ["Sc", "4i", 0.3789, 0, 0.5665], ["O", "4i", 0.1718, 0, 0.4182], ["O", "4i", 0.3411, 0, 0.7633], ["O", "4i", 0.4126, 0, 0.3697], ["Cl", "4i", 0.1096, 0, 0.9005]], "relaxed_in": "r²SCAN", "starting_structure": "a calculated one, made by putting other elements into a structure from the Materials Project or the Crystallography Open Database and relaxing it with the learned potential PET-OMat"}, "values": {"band_gap_eV": 3.56, "gap_type": "direct", "valence_top_at": "Γ", "conduction_bottom_at": "Γ", "least_direct_gap_eV": 3.56, "band_gap_with_spin_orbit_eV": 3.42, "least_direct_gap_with_spin_orbit_eV": 3.42}, "ground_state": {"method": "r²SCAN", "program": "dft", "energy_above_hull_meV_per_atom": 31, "band_gap_eV": 2.18, "magnetic_order": "none"}, "notes_on_the_results": {"notes": ["The conduction bands are as low at the zone-boundary point k = (0, 0, 0.5), to within 0.01 eV."]}, "run_times": {"this_property": ["HSE06 single point with band energies, 2 runs (12 atoms): 53 s (40 k-points, bands at 7 k-points) and 74 s (54 k-points, bands at 8 k-points) on 16 vCPUs (AMD EPYC).", "r²SCAN+SOC single point with band energies (12 atoms, 36 k-points, with a search for the band edges over many further k-points): 9 s on 16 vCPUs (Intel Xeon).", "HSE06+SOC single point with band energies (12 atoms, 40 k-points, bands at 2 k-points): 7.5 min on 16 vCPUs (Intel Xeon).", "Together these used 2.6 vCPU-hours."]}}